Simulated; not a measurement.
{"formula": "Y2Ag", "space_group": "Pnma", "property": "orbital make-up of the electronic states", "method": {"name": "r²SCAN, with Löwdin's projections of the states", "program": "our DFT code", "known_error": "In our tests on 61 crystals, our DFT code and VASP agreed within 0.05 eV on a centre and 1 point on a share nine times in ten, but another choice of orbitals often changes a share by 10 to 60% of itself, and typically moves a centre by 0.1 eV, or by 0.3 for an early metal's d and 0.7 for a metal's p."}, "notes": ["Our DFT code projects the states on free atoms' orbitals, made orthogonal by Löwdin's method, and our own script averages over energy, so counts and shares are approximate.", "A shell's centre is the mean energy of the middle 80% of its filled states, over all its element's atoms, and its marks are the means around their 10% and 90% points. Its count includes its share of the bonds, so a formally empty shell has one too.", "Energies are from the Fermi level, and states are counted down to −12 eV, or −17 for Y 4d. A shell may have gaps between its marks, so its centre is a mean and needn't be a level. Weight in a distant band can pull a mark far out, and the centre too.", "Densities of states are of both spins, and are converged to about 5%, except beside narrow peaks and in dips. Those at the Fermi level are averaged over about 0.1 eV, so beside a steep edge they take in its tail.", "The rest of the states lies in shells that aren't named, such as most elements' outer s, or in no orbital, as between the atoms. Most metals' empty p shells aren't projected on, so their neighbours' counts and shares take in part of that weight.", "The d shell of Y is wide enough to take in part of the neighbours' states, so its weight in the filled states and at the Fermi level can be too high."], "structure": {"cell": {"a": 7.085, "b": 5.095, "c": 9.022}, "sites": [["Y", "4c", 0.0163, 0.25, 0.1804], ["Y", "4c", 0.1478, 0.25, 0.582], ["Ag", "4c", 0.2391, 0.25, 0.9007]], "relaxed_in": "r²SCAN", "starting_structure": "a calculated one from the Alexandria database"}, "values": {"filled_shells": {"Y 4d": {"electrons_per_atom": 2.1, "centre_eV": -1.22, "lower_mark_eV": -4.2, "upper_mark_eV": -0.2}, "Ag 4d": {"electrons_per_atom": 9.7, "centre_eV": -5.23, "lower_mark_eV": -5.4, "upper_mark_eV": -5.1}}, "states_at_the_fermi_level_per_eV_per_atom": 0.89, "mean_states_per_eV_per_atom_in_ranges_from_the_fermi_level": {"−1.5 to 0 eV": 0.81, "−0.3 to 0 eV": 1.04, "0 to 0.3 eV": 0.74, "0 to 1.5 eV": 1.05}, "shares_at_the_fermi_level_percent": {"Y 4d": 79, "Ag 4d": 2, "the rest": 18}, "states_at_the_fermi_level_per_eV_per_atom_of_its_element": {"Y 4d": 1.06, "Ag 4d": 0.056}}, "ground_state": {"method": "r²SCAN", "program": "our DFT code", "energy_above_hull_meV_per_atom": 0, "magnetic_order": "none"}, "notes_on_the_results": {"notes": ["Within 1.5 eV of the Fermi level the density of states, per eV and atom and averaged over about 0.1 eV, is highest (1.88) at +0.95 eV. Within 1.5 eV of the Fermi level it is lowest (0.35) at −1.15 eV."]}, "run_times": {"this_property": ["Our DFT code, r²SCAN single point with density of states (12 atoms, 140 k-points, 1,040-point k-mesh for the density of states): 72 s on 16 vCPUs (AMD EPYC)."]}}